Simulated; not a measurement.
{"material": "amorphous Si₂Tm₂O₇ on 4H-SiC", "family": "amorphous insulators on GaN and silicon carbide", "design": {"channel": "4H-SiC", "host": "Si", "guest": "Tm", "share": 0.5, "nitrogen": 0}, "what": "one cell of amorphous Si₂Tm₂O₇", "formula": "Tm20O70Si20", "method": "Quenched from the melt with the learned potential PET-MAD, which also gave the vibrations, and relaxed with its cell in r²SCAN (our DFT code). The gap with vibrations is from one snapshot, so its difference from the gap at rest is noisy. A gap is at Γ. It passes over one filled level for every 20 anions, and up to as many empty ones that are spread over fewer than ten atoms. The optical permittivity is from r²SCAN in VASP.", "check_against_measurements": {"summary": "Barriers for holes were compared with 18 photoemission values from three groups, mostly of simple oxides on GaN. A change of insulator within one group's values was 0.63 eV off, against 1.03 eV for predicting no change, but among the metal oxides alone it was hardly better than predicting no change. Barriers for electrons failed the same check (1.6 eV off, no better than no change), and oxynitrides, the interface's own dipole and the other properties are unchecked.", "properties": {"barrier for holes": {"bar": "missed, with an error in a change of 0.63 eV, where 0.5 was allowed and predicting no change gives 1.03", "least_change_taken_as_resolved": "0.65 eV"}}, "failed": {"barrier for electrons": "an error in a change of 1.63 eV, against a bar of 0.50 and 1.60 for predicting no change"}}, "known_limit": "Against 12 measured cases on GaN and SiC, ten of this method's conduction edges were within about 0.8 eV, as often high as low. MgO's was about 3 eV too low, and that of an oxide of Al and Ti 1.5 eV too high. So a change in the barrier for electrons between insulators was no better than predicting none. Where our DFT code holds a lanthanide's 4f shell in the core, it uses pslibrary's PAW files with an added f projector. That projector was set by agreement with VASP, so a repeat in VASP isn't wholly independent.", "caveats": ["The learned potential treated Tm as Lu. DFT has Tm with its 4f shell in the core, so the edges leave out any 4f levels.", "By our own rule, a cell is partly crystallised if its cations' strongest Bragg peak is over half a perfect crystal's. Glassy ones have 0.15 to 0.4 of it, and some lie between.", "The hybrid's gaps of these glasses can miss those of real films by about 2 eV either way. Silica's is 9.9 eV against a measured 8.9 (Afanas'ev and Stesmans, 2000), and MgO's barriers on GaN are 2.3 eV for holes and 0.1 for electrons, against a measured 1.2 and 2.8 (Supardan and colleagues, 2019)."], "quench_ps": 14.4, "partly_crystallised": false, "density_g_cm3": 5.732, "optical_permittivity_zz": 2.909, "gap_ev": {"r2scan": 4.995, "hse06": 6.071, "dielectric_dependent_pbe0": 7.721, "dielectric_dependent_pbe0_with_vibrations": 7.29}, "cations": {"Si": {"anions_around": 4.05, "median_bond_angstrom": 1.623}, "Tm": {"anions_around": 6.7, "median_bond_angstrom": 2.267}}, "largest_force_left_ev_angstrom": 0.041, "structure_from_learned_potential": {"lattice_angstrom": [[11.353, 0.0, 0.0], [0.0, 11.353, 0.0], [0.0, 0.0, 11.353]], "sites_fractional": [["Si", 0.954, 0.9166, 0.7467], ["O", 0.2891, 0.9202, 0.296], ["O", 0.666, 0.7588, 0.0081], ["Tm", 0.1902, 0.5515, 0.3955], ["O", 0.4433, 0.2713, 0.2251], ["Tm", 0.2078, 0.419, 0.7973], ["O", 0.2333, 0.0597, 0.7086], ["O", 0.4886, 0.0288, 0.1882], ["Tm", 0.7296, 0.8456, 0.5578], ["O", 0.3248, 0.0132, 0.9172], ["O", 0.8155, 0.8861, 0.7406], ["O", 0.4068, 0.5914, 0.4021], ["O", 0.3967, 0.8965, 0.5612], ["Tm", 0.9605, 0.6331, 0.7378], ["O", 0.775, 0.0382, 0.5016], ["Si", 0.4229, 0.9062, 0.8978], ["O", 0.7571, 0.8434, 0.2209], ["Tm", 0.034, 0.4589, 0.096], ["O", 0.302, 0.6554, 0.0232], ["O", 0.5066, 0.7429, 0.2203], ["Tm", 0.4014, 0.7894, 0.3887], ["O", 0.1315, 0.5923, 0.8088], ["O", 0.032, 0.6492, 0.0708], ["Tm", 0.3726, 0.3066, 0.0293], ["O", 0.2093, 0.4648, 0.5695], ["Si", 0.2132, 0.0259, 0.3533], ["O", 0.2457, 0.1764, 0.1126], ["Si", 0.107, 0.1625, 0.1461], ["O", 0.8402, 0.4477, 0.4477], ["Tm", 0.0835, 0.8129, 0.5056], ["O", 0.6051, 0.548, 0.4959], ["O", 0.6614, 0.1479, 0.8017], ["Tm", 0.0947, 0.1557, 0.6091], ["Si", 0.9157, 0.5541, 0.3803], ["Tm", 0.6087, 0.1784, 0.1873], ["O", 0.1579, 0.8908, 0.0478], ["Si", 0.9551, 0.353, 0.7942], ["Si", 0.2988, 0.1189, 0.8167], ["O", 0.5674, 0.0779, 0.5434], ["O", 0.2819, 0.3652, 0.3869], ["O", 0.6542, 0.3837, 0.7581], ["O", 0.4389, 0.1318, 0.7688], ["Si", 0.5443, 0.1148, 0.8693], ["O", 0.0108, 0.9123, 0.8818], ["O", 0.7432, 0.328, 0.182], ["Tm", 0.707, 0.7429, 0.8234], ["Si", 0.283, 0.5316, 0.0921], ["O", 0.8749, 0.6903, 0.8891], ["O", 0.3085, 0.133, 0.3725], ["O", 0.5852, 0.5867, 0.8624], ["Si", 0.7241, 0.2561, 0.7399], ["Si", 0.7192, 0.444, 0.1008], ["O", 0.4247, 0.8456, 0.0245], ["Si", 0.3772, 0.2617, 0.3484], ["O", 0.7238, 0.2508, 0.5958], ["O", 0.0088, 0.6268, 0.4637], ["Si", 0.4561, 0.8092, 0.6572], ["O", 0.0681, 0.3059, 0.7199], ["O", 0.6415, 0.55, 0.1585], ["O", 0.9294, 0.8993, 0.4492], ["O", 0.2732, 0.2516, 0.6073], ["Tm", 0.7436, 0.4877, 0.6028], ["Tm", 0.5057, 0.6456, 0.0518], ["O", 0.1605, 0.9985, 0.4807], ["O", 0.118, 0.0631, 0.2532], ["O", 0.3893, 0.8248, 0.7878], ["O", 0.5982, 0.7922, 0.4384], ["O", 0.6432, 0.3981, 0.9861], ["Tm", 0.882, 0.2966, 0.32], ["Si", 0.0363, 0.9555, 0.015], ["O", 0.435, 0.6747, 0.6149], ["O", 0.5926, 0.8303, 0.6877], ["O", 0.8957, 0.4582, 0.7159], ["O", 0.5179, 0.1819, 0.9907], ["O", 0.8264, 0.6382, 0.3093], ["Tm", 0.5937, 0.8892, 0.1281], ["O", 0.6941, 0.204, 0.3684], ["Si", 0.8988, 0.0357, 0.4254], ["Si", 0.8236, 0.9626, 0.1813], ["O", 0.9917, 0.4663, 0.2953], ["Si", 0.3143, 0.3694, 0.5373], ["O", 0.4483, 0.2663, 0.4709], ["Si", 0.4668, 0.5641, 0.5285], ["O", 0.0285, 0.8063, 0.6843], ["O", 0.551, 0.9722, 0.8914], ["O", 0.4249, 0.4458, 0.5958], ["O", 0.0278, 0.2722, 0.1844], ["Tm", 0.8482, 0.6955, 0.0827], ["O", 0.2249, 0.7301, 0.4287], ["O", 0.9259, 0.9052, 0.095], ["Tm", 0.3176, 0.9899, 0.1215], ["O", 0.0073, 0.3938, 0.9168], ["O", 0.8448, 0.5037, 0.0736], ["O", 0.4385, 0.4009, 0.8678], ["O", 0.2013, 0.5325, 0.2059], ["Tm", 0.3888, 0.0968, 0.5692], ["O", 0.965, 0.1613, 0.4512], ["O", 0.0414, 0.0954, 0.0363], ["Si", 0.678, 0.1485, 0.4983], ["O", 0.8747, 0.0504, 0.2825], ["O", 0.9817, 0.0376, 0.6834], ["Si", 0.5725, 0.445, 0.8676], ["O", 0.219, 0.436, 0.0031], ["O", 0.783, 0.6661, 0.6435], ["O", 0.725, 0.0403, 0.1136], ["Tm", 0.1432, 0.7186, 0.9492], ["O", 0.4155, 0.4821, 0.1069], ["O", 0.8527, 0.2533, 0.7962], ["Tm", 0.6373, 0.647, 0.328], ["O", 0.2604, 0.2387, 0.8761]]}, "structure_after_r2scan": {"lattice_angstrom": [[11.129, -0.035, -0.185], [-0.035, 11.617, -0.301], [-0.185, -0.301, 11.352]], "sites_fractional": [["Si", 0.9472, 0.9275, 0.7328], ["O", 0.2828, 0.9258, 0.2874], ["O", 0.6512, 0.7302, 0.9949], ["Tm", 0.1472, 0.5705, 0.4016], ["O", 0.4848, 0.2598, 0.224], ["Tm", 0.2102, 0.4223, 0.8384], ["O", 0.2356, 0.074, 0.7076], ["O", 0.5018, 0.0245, 0.1738], ["Tm", 0.6902, 0.8791, 0.5475], ["O", 0.3311, 0.028, 0.9199], ["O", 0.8081, 0.8895, 0.7103], ["O", 0.3725, 0.598, 0.4109], ["O", 0.3666, 0.8891, 0.5647], ["Tm", 0.9673, 0.6375, 0.7146], ["O", 0.7779, 0.0309, 0.4696], ["Si", 0.4148, 0.9109, 0.9005], ["O", 0.7737, 0.8329, 0.2], ["Tm", 0.0279, 0.4655, 0.1085], ["O", 0.3096, 0.6361, 0.0443], ["O", 0.5027, 0.7303, 0.2169], ["Tm", 0.3749, 0.7841, 0.377], ["O", 0.1388, 0.5916, 0.8125], ["O", 0.0408, 0.6478, 0.0667], ["Tm", 0.3913, 0.3065, 0.0471], ["O", 0.1458, 0.404, 0.481], ["Si", 0.2321, 0.0433, 0.3496], ["O", 0.2555, 0.1897, 0.1168], ["Si", 0.115, 0.181, 0.154], ["O", 0.8173, 0.4416, 0.4647], ["Tm", 0.1187, 0.8747, 0.541], ["O", 0.5642, 0.5309, 0.5179], ["O", 0.6834, 0.1192, 0.8013], ["Tm", 0.0948, 0.1718, 0.6027], ["Si", 0.8859, 0.559, 0.4214], ["Tm", 0.6405, 0.1638, 0.1698], ["O", 0.1583, 0.9031, 0.0127], ["Si", 0.9582, 0.361, 0.7959], ["Si", 0.3103, 0.1251, 0.819], ["O", 0.5796, 0.0371, 0.5338], ["O", 0.3512, 0.3512, 0.3889], ["O", 0.639, 0.341, 0.7675], ["O", 0.4522, 0.1247, 0.7682], ["Si", 0.5619, 0.1032, 0.8696], ["O", 0.9761, 0.971, 0.8689], ["O", 0.7588, 0.3288, 0.1694], ["Tm", 0.7053, 0.7383, 0.8033], ["Si", 0.2837, 0.5244, 0.1209], ["O", 0.8827, 0.7131, 0.8757], ["O", 0.3521, 0.1261, 0.3603], ["O", 0.6137, 0.5558, 0.7982], ["Si", 0.7297, 0.231, 0.738], ["Si", 0.7255, 0.4485, 0.1089], ["O", 0.407, 0.8497, 0.0219], ["Si", 0.4362, 0.2447, 0.3532], ["O", 0.7252, 0.2222, 0.5958], ["O", 0.9908, 0.6092, 0.5152], ["Si", 0.4325, 0.8079, 0.6599], ["O", 0.0767, 0.3209, 0.7218], ["O", 0.6483, 0.5396, 0.1867], ["O", 0.9813, 0.9249, 0.4257], ["O", 0.2826, 0.2443, 0.5784], ["Tm", 0.716, 0.4849, 0.6313], ["Tm", 0.513, 0.615, 0.0645], ["O", 0.1982, 0.0374, 0.4842], ["O", 0.1317, 0.0905, 0.261], ["O", 0.3664, 0.8345, 0.7879], ["O", 0.5591, 0.783, 0.4447], ["O", 0.633, 0.4297, 0.9917], ["Tm", 0.8829, 0.3075, 0.3354], ["Si", 0.034, 0.9722, 0.9987], ["O", 0.405, 0.6732, 0.6321], ["O", 0.5726, 0.832, 0.6886], ["O", 0.888, 0.4623, 0.7313], ["O", 0.5432, 0.1875, 0.9846], ["O", 0.7892, 0.6541, 0.3885], ["Tm", 0.5922, 0.8703, 0.122], ["O", 0.7133, 0.1955, 0.3552], ["Si", 0.9088, 0.0405, 0.4075], ["Si", 0.8345, 0.9521, 0.1643], ["O", 0.962, 0.4997, 0.3097], ["Si", 0.2781, 0.3627, 0.5116], ["O", 0.527, 0.222, 0.4651], ["Si", 0.4259, 0.5648, 0.5392], ["O", 0.0355, 0.8166, 0.6991], ["O", 0.5508, 0.9657, 0.8972], ["O", 0.3494, 0.4621, 0.5966], ["O", 0.0367, 0.2903, 0.1961], ["Tm", 0.8577, 0.7032, 0.057], ["O", 0.1941, 0.7471, 0.434], ["O", 0.9399, 0.9025, 0.079], ["Tm", 0.3203, 0.0019, 0.1198], ["O", 0.0191, 0.3968, 0.9223], ["O", 0.8431, 0.5159, 0.0705], ["O", 0.4327, 0.428, 0.884], ["O", 0.1893, 0.539, 0.2224], ["Tm", 0.3936, 0.0863, 0.5688], ["O", 0.9662, 0.1692, 0.4446], ["O", 0.0437, 0.105, 0.0486], ["Si", 0.6646, 0.1423, 0.48], ["O", 0.8826, 0.0474, 0.2633], ["O", 0.9948, 0.026, 0.6498], ["Si", 0.5739, 0.4391, 0.8573], ["O", 0.2219, 0.4243, 0.0312], ["O", 0.7765, 0.6521, 0.6517], ["O", 0.7294, 0.0147, 0.0904], ["Tm", 0.1609, 0.7153, 0.9568], ["O", 0.4153, 0.4736, 0.1472], ["O", 0.8628, 0.2533, 0.793], ["Tm", 0.6068, 0.626, 0.3543], ["O", 0.2817, 0.2456, 0.8812]]}, "run_times": ["r²SCAN and HSE06 on the channel's crystal in our DFT code (8 atoms): 8 s on 16 vCPUs (Intel Xeon).", "melt, quench and vibrations of the glass with PET-MAD, 6 runs (110 atoms): 1,064 to 2,421 s each on 4 vCPUs (AMD EPYC, Intel Xeon).", "r²SCAN relaxation of the glass in our DFT code, 6 runs (110 atoms): 230 to 1,278 s each on 16 vCPUs (AMD EPYC, Intel Xeon).", "levels of the glass in our DFT code, once with HSE06 and twice with dielectric-dependent PBE0, 6 runs (110 atoms): 222 to 451 s each on 16 vCPUs (AMD EPYC, Intel Xeon).", "melt and quench of the insulator on the channel with PET-MAD, 10 runs (279 atoms): 735 to 2,079 s each on 16 vCPUs (AMD EPYC, Intel Xeon).", "r²SCAN relaxation of the stack in our DFT code, 10 runs (375 atoms): 223 to 399 s each on 16 vCPUs (AMD EPYC, Intel Xeon)."]}